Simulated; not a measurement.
{"formula": "Li2NpCl6", "space_group": "P4_2/mnm", "property": "band gap", "method": {"name": "HSE06, without phonons or spin–orbit coupling", "program": "dft", "known_error": "We have no test on such magnets, and in our tests on four magnetic dioxides of actinides HSE06 missed the measured gap by 0.3 eV on average."}, "notes": ["Whether the gap is direct is judged in the zone of the magnetic cell, which is twice as large as the crystal's primitive cell and folds its bands.", "Spin–orbit coupling, which is left out, splits a partly filled f shell, and may change this gap markedly.", "The remaining notes are on the crystal's structure and ground state.", "A partly filled 5f shell has several states in r²SCAN, and a calculation can end in one that is up to 0.1 eV per atom above the lowest, with another gap and another ranking of the magnetic orders.", "The ground state's moments on neptunium are the spins alone, without the orbital moments that spin–orbit coupling brings. The real moments on neptunium, and their order, may be quite different, or they may vanish.", "r²SCAN puts the filled 5f levels of neptunium too high and the empty ones too low, so the real gap may be much wider than r²SCAN's, as it was by 1.5 to 2 eV in our tests of three dioxides.", "r²SCAN can choose the wrong magnetic order, or give one to a crystal that really has none."], "caution": "Some of these results are doubtful; see the notes after them.", "values": {"band_gap_eV": 3.47, "gap_type": "direct", "least_direct_gap_eV": 3.47, "band_gap_with_spin_orbit_eV": null}, "structure": {"cell": {"a": 6.163, "c": 11.505}, "sites": [["Li", "4e", 0, 0, 0.3336], ["Np", "2a", 0, 0, 0], ["Cl", "4f", 0.3015, 0.3015, 0], ["Cl", "8j", 0.2998, 0.2998, 0.3312]], "relaxed_in": "r²SCAN", "starting_structure": "a calculated one from the Alexandria database"}, "ground_state": {"method": "r²SCAN", "program": "dft", "energy_above_hull_meV_per_atom": 0, "band_gap_eV": 1.74, "band_gap_with_spin_orbit_eV": 1.61, "magnetic_order": "antiferromagnetic", "kind_of_order_is_decided_in_this_method": false}, "notes_on_the_results": {"notes": ["HSE06's state is the lower of two that were found with the d or f orbitals filled differently, by 15 meV per atom.", "HSE06 with spin–orbit coupling isn't set up here for magnets. The change that the coupling makes in r²SCAN would leave a gap of 3.34 eV, but what it does to this partly filled shell there needn't hold in HSE06.", "The remaining notes are on the crystal's structure and ground state.", "Its orders lie further apart than couplings of spins could put them, mostly by their fillings of the 5f orbitals, so the order is in doubt."]}, "run_times": {"this_property": ["HSE06 single point with band energies, 2 runs (36 atoms, 8 k-points, bands at 6 k-points, spin-polarised): 8.1 to 13 min each on 32 vCPUs (Intel Xeon).", "PBEsol+U single point, 2 runs (36 atoms, 4 k-points, spin-polarised): 33 to 93 s each on 4 vCPUs (Intel Xeon).", "PBEsol+U search for the lowest filling of the orbitals (36 atoms, 4 k-points, spin-polarised, light settings): 15 min on 4 vCPUs (Intel Xeon).", "Together these used 12 vCPU-hours."]}}